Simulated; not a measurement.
{"formula": "Dy2OS2", "space_group": "P2_1/c", "property": "point defect", "of": {"defect": "O vacancy"}, "method": {"name": "HSE06 supercell at one k-point, with the atoms held where r²SCAN left them after a search in PBEsol, and corrected for its size", "program": "VASP 6.6.1, with our DFT code for the band gap and the permittivities, and pydefect 0.10.1 for the correction", "known_error": "Seven anion vacancies' levels were 0.5 eV from measured ones on average."}, "notes": ["Charges from +2 to 0 were calculated, in a supercell of 60 atoms whose images lie 9.7 Å apart. There, at one mean-value k-point, away from Γ, VASP relaxed six defect structures with PBEsol, and then, with r²SCAN, the best at each charge that the defect held. A relaxation stops, often at its first step in the second functional, once it is predicted to gain under 4 meV more in the first or 8 meV in the second, and that gain is counted. One that runs out of steps may have up to 50 meV left. The size correction (after Kumagai and Oba) uses a static permittivity of 15.8 to 16.8 by axis.", "The remaining notes are on the crystal's structure and ground state.", "Dy is calculated as trivalent, with its 4f electrons held in the core, so their moment and levels are left out. Its PAW file is pslibrary's, regenerated with an added f projector that was set by agreement with VASP.", "The gap in r²SCAN is usually too narrow, but the 4f levels that are left out, above all Pr's and Tb's, can really lie inside a wide gap, and make the real one narrower still."], "caution": "Some of these results are doubtful; see the notes after them.", "values": {"host_band_gap_eV": 3.54, "stable_charges": [2, 1, 0], "further_charges_may_be_stable": true, "transition_levels": [{"charges": "+2/+1", "above_valence_band_eV": 1.78, "below_conduction_band_eV": 1.76}, {"charges": "+1/0", "above_valence_band_eV": 2.58, "below_conduction_band_eV": 0.96}]}, "structure": {"cell": {"a": 8.256, "b": 6.879, "c": 6.849, "beta": 99.44}, "sites": [["Dy", "4e", 0.0763, 0.1434, 0.3218], ["Dy", "4e", 0.3613, 0.5539, 0.2497], ["O", "4e", 0.1166, 0.0871, 0.6498], ["S", "4e", 0.1801, 0.6344, 0.5754], ["S", "4e", 0.4236, 0.2229, 0.4697]], "relaxed_in": "r²SCAN", "starting_structure": "a measured one from the Crystallography Open Database"}, "ground_state": {"method": "r²SCAN", "program": "our DFT code", "energy_above_hull_meV_per_atom": 9, "magnetic_order_without_4f_moments": "none"}, "notes_on_the_results": {"notes": ["VASP then ran HSE06 on three of the defect's structures and on the perfect cell, with the atoms held. Those are the states that were stable in r²SCAN or might become so, and the hybrid hasn't tested any other charge. The valence-band top is the perfect cell's highest level, moved by r²SCAN's step from its k-point to the true top, and the gap of 3.5 eV is HSE06's by our DFT code. The 4f electrons of Dy are held in the core, so any band edge, level or trapping that they would bring is left out.", "As the Fermi level rises through the gap, the defect's charge goes from +2 to +1, then 0. (+2/+1) lies 1.78 eV above the valence-band top and 1.76 eV below the conduction-band bottom. (+1/0) lies 2.58 eV above the valence-band top and 0.96 eV below the conduction-band bottom. No negative state was found to be stable in the gap.", "Counting from the valence-band top, the study from r²SCAN's energies, in the same gap, has (+2/+1) at 1.77 eV; (+1/0) at 2.61 eV.", "At a charge of +2, its 4 nearest Dy (at first 2.24 to 2.28 Å away) move about 0.25 Å outwards. At a charge of +1, with one unpaired electron and 86% of the atoms' spin on four Dy, its 4 nearest Dy (at first 2.24 to 2.28 Å away) move about 0.15 Å outwards. At a charge of 0, its 4 nearest Dy (at first 2.24 to 2.28 Å away) move about 0.05 Å outwards.", "No run was made at a negative charge, since the search stops where PBEsol shows no level of the defect's own for more electrons, so such a state isn't ruled out.", "HSE06 often makes so wide a gap too narrow, by a few tenths of an eV or, in the widest, by over 2 eV, so levels may lie further from one edge or both than is given, and one just inside the true gap may be missed."]}, "run_times": {"this_property": ["Our DFT code, r²SCAN single point (20 atoms, 30 k-points): 12 s on 4 vCPUs (AMD EPYC).", "Our DFT code, HSE06 single point with band energies (20 atoms, 30 k-points, bands at 1 k-point): 2.5 min on 16 vCPUs (AMD EPYC).", "Our DFT code, r²SCAN single point with band energies (20 atoms, 54 k-points, bands at 4 k-points): 19 s on 4 vCPUs (AMD EPYC).", "Our DFT code, r²SCAN DFPT Γ-point phonons, permittivity and Born charges with their ground state (20 atoms, 30 k-points, 288-point k-mesh for the field's response in a reduced basis): 11 min on 16 vCPUs (AMD EPYC).", "pydefect, finite-size charge corrections, 8 runs: 2 to 4 s each on 4 vCPUs, summing to 22 s.", "Its runs, timed or not, include those on the perfect crystal, and the semilocal search for the defect's structures."]}}